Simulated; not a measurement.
{"formula": "Au2HfIn", "space_group": "Fm-3m", "property": "phonon-limited electrical resistivity", "method": {"name": "Harmonic phonons and their coupling to the electrons by linear response in PBEsol, with spin–orbit coupling, and then the Boltzmann equation, whose result our own script scales to the converged plasma energy", "program": "dft", "known_error": "In our tests on 16 heavy metals it gave 0.6 to 1.3 times the measured resistivities, and typically 0.85 times."}, "notes": ["The mesh of phonons stands for a supercell 12 Å wide. The electrons' smearing of 0.4 eV, with which the phonons were calculated, can hide a weak charge-density wave. For the sums over the Fermi surface, the phonons and their coupling were interpolated onto a much denser mesh.", "The wire is a square one along an edge of the cubic cell, whose walls scatter every electron diffusely. Wires in other directions may differ: in our two tests on cubic metals, they gave up to 7% more in NiAl, and about twice as much in ReO₃.", "In our tests on 19 superconductors, which were without spin–orbit coupling, λ in PBEsol missed the value inferred from experiment by a factor of 1.4 on average.", "It's in PBEsol since we don't run r²SCAN's linear response with spin–orbit coupling."], "caution": "Some of these results are doubtful; see the notes after them.", "structure": {"cell": {"a": 6.736}, "sites": [["Au", "8c", 0.25, 0.25, 0.25], ["Hf", "4a", 0, 0, 0], ["In", "4b", 0.5, 0.5, 0.5]], "relaxed_in": "r²SCAN", "starting_structure": "a calculated one from the Materials Project"}, "values": {"resistivity_300K_microohm_cm": 22, "resistivity_rise_300K_percent_per_K": 0.34, "resistivity_77K_microohm_cm": 5.0, "resistivity_of_8nm_wire_along_best_of_three_axes_300K_microohm_cm": 35, "current_weighted_mean_free_path_300K_nm": 6.6, "drude_lifetime_300K_fs": 7.3, "electronic_thermal_conductivity_by_wiedemann_franz_300K_W_per_m_K": 34, "plasma_energy_eV": 5.6, "root_mean_square_fermi_speed_1e6_m_per_s": 0.88, "states_of_both_spins_at_fermi_level_per_eV_per_atom": 0.29, "electron_phonon_coupling_lambda": 0.51, "transport_electron_phonon_coupling": 0.57, "phonon_energy_below_which_half_of_the_transport_coupling_lies_meV": 5.7, "phonon_energy_below_which_half_of_the_resistivity_at_77K_lies_meV": 5.5}, "ground_state": {"method": "r²SCAN", "program": "dft", "energy_above_hull_meV_per_atom": 66, "magnetic_order": "none"}, "notes_on_the_results": {"notes": ["The values aren't for the structure given, but for the one to which it relaxes again in PBEsol without spin–orbit coupling, where its volume is 1.9% smaller.", "In μΩ cm, the resistivity is 1207 times the transport coupling, λ_tr, over the square of the plasma energy in eV, times 0.99 for how fully 300 K excites the phonons, and times 0.99 for the rest: the current favours the states that scatter least, and the bands change within kT of the Fermi level. The rise with temperature and the value at 77 K are by Ziman's formula, which at 77 K lay 10 to 80% above the full Boltzmann equation in our tests.", "The mean free path isn't scaled to the converged plasma energy, and its convergence with the mesh for the Fermi surface wasn't checked. With an eighth of the points on the mesh for the Fermi surface, the resistivity comes out 1% lower, and the wire's differs by 1%. The full mesh's density of states is within 3% of the converged one. The phonons' own mesh wasn't refined. At q = (0.5, 0.5, 0.5) in the reciprocal axes of the cell that is given, where a distortion would double the primitive cell, the phonons are merely interpolated, so an instability there could be missed."]}, "run_times": {"this_property": ["PBEsol single point (4 atoms, 5×5×5 k-mesh): 4 s on 4 vCPUs (AMD EPYC).", "PBEsol relaxation, 2 runs (4 atoms): 6 s (8×8×8 k-mesh, 5 steps) and 11 s (14×14×14 k-mesh, 4 steps) on 4 vCPUs (AMD EPYC).", "PBEsol+SOC DFPT electron–phonon coupling with its ground state, Boltzmann resistivity and Eliashberg equations (4 atoms, 432 k-points, 16-point q-mesh, 16,000-point fine k- and q-mesh): 58 min on 60 vCPUs (Intel Xeon).", "Together these used 58 vCPU-hours."]}}